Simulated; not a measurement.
{"formula": "NaCeP2Se6", "space_group": "P2_1/c", "property": "relaxed structure and ground state", "method": {"name": "revPBE", "program": "dft", "in_general": "The crystal is relaxed with density functional theory in a plane-wave PAW code, using revPBE, a GGA functional, with spin. DFT starts from a learned potential's guess (PET-MAD or PET-OMat) where that lies near the starting structure, and from the starting structure too where the guess goes far. A few collinear magnetic orders are tried wherever a moment survives, and the relaxation keeps the starting symmetry unless such an order lowers it. All this is at 0 K, for perfectly ordered crystals, without zero-point energy, spin–orbit coupling, a Hubbard U or long-range dispersion forces."}, "notes": ["Ce's 4f electrons are in the valence. Functionals often place such levels poorly, and we haven't tested revPBE on them."], "caution": "Some of these results are doubtful; see the notes after them.", "values": {"volume_Å3_per_atom": 28.24, "density_g_per_cm3": 4.11, "formation_energy_eV_per_atom": -0.728, "band_gap_eV": 0.32, "least_direct_gap_eV": 0.32, "magnetic_order": "ferromagnetic", "net_spin_moment_μB_per_formula_unit": 1.0, "largest_atomic_spin_moment_μB": 1.0}, "structure": {"cell": {"a": 12.983, "b": 7.932, "c": 11.985, "beta": 113.76}, "sites": [["Na", "4e", 0.1548, 0.1107, 0.3584], ["Ce", "4e", 0.3478, 0.6059, 0.5823], ["P", "4e", 0.2051, 0.6157, 0.2367], ["P", "4e", 0.3255, 0.0938, 0.7394], ["Se", "4e", 0.1058, 0.5099, 0.3315], ["Se", "4e", 0.1292, 0.7061, 0.0466], ["Se", "4e", 0.2176, 0.2123, 0.1144], ["Se", "4e", 0.3179, 0.6833, 0.8482], ["Se", "4e", 0.4105, 0.1877, 0.9293], ["Se", "4e", 0.4504, 0.5321, 0.1821]], "relaxed_in": "revPBE", "starting_structure": "a measured one from the Crystallography Open Database", "before_relaxation": {"space_group": "P2_1/c", "cell": {"a": 12.142, "b": 7.698, "c": 11.74, "beta": 111.55}, "sites": [["Na", "4e", 0.1402, 0.1071, 0.3767], ["Ce", "4e", 0.3431, 0.6059, 0.5885], ["P", "4e", 0.1934, 0.6123, 0.249], ["P", "4e", 0.3186, 0.0991, 0.7478], ["Se", "4e", 0.0863, 0.5017, 0.3432], ["Se", "4e", 0.1132, 0.7015, 0.0594], ["Se", "4e", 0.2031, 0.2074, 0.1269], ["Se", "4e", 0.3101, 0.6794, 0.8541], ["Se", "4e", 0.4062, 0.1951, 0.9365], ["Se", "4e", 0.4485, 0.5257, 0.182]]}}, "measured": ["Measured at an unlisted temperature: a = 12.142 Å, b = 7.698 Å, c = 11.740 Å and β = 111.55° (Aitken et al., Inorganic Chemistry, 2001; COD 4317421). The relaxed volume is 10.7% larger. In the measured cell, the relaxed fractional coordinates put the farthest atom 0.33 Å from its measured place."], "notes_on_the_results": {"notes": ["Relaxed NaCeP₂Se₆: space group P2_1/c, 40 atoms in the primitive cell, 28.24 Å³ per atom, 4.11 g/cm³", "Neighbours: Na has 7 Se at 3.17 to 3.48 Å. Ce has 9 Se at 3.08 to 3.45 Å. P1 and P2 have 3 Se at 2.20 to 2.23 Å and 1 P at 2.27 Å. Se1 and Se3 have 1 P at 2.20 to 2.21 Å, 2 Na at 3.17 to 3.43 Å and 1 Ce at 3.15 to 3.45 Å. Se2 has 1 P at 2.21 Å, 1 Ce at 3.08 Å and 1 Na at 3.48 Å. Se4 and Se5 have 1 P at 2.21 to 2.22 Å, 2 Ce at 3.15 to 3.42 Å and 1 Na at 3.18 to 3.47 Å. Se6 has 1 P at 2.23 Å and 2 Ce at 3.17 and 3.19 Å. The shortest Ce–P distance is 3.80 Å and Na–P 3.87 Å.", "Formation energy: −0.728 eV per atom, from bcc Na (space group Im-3m), fcc Ce (space group Fm-3m), black P (space group Cmce; measured enthalpies usually start from red P or else from white P, which lies higher) and trigonal Se (space group P3_121).", "Magnetism: undecided, since the lowest states are too close to rank with confidence. One has opposed spins and no net moment, and the results here are for another, which is ferromagnetic, with a net moment of 1.00 μB per formula unit (μ₀M = 0.041 T). The pairs that Se bridges at over 140° are Ce–Se–Ce at 6.41 Å (155°). The moments within atomic spheres, whose radii are about 0.4 of each atom's shortest bond and so grow with it, are Ce 1.00 μB.", "This is the lowest state found from 14 collinear starts. On the structure relaxed from parallel spins, rougher runs with fewer k-points give the states these energies in meV per Ce, by the share of Ce–Ce pairs that are opposed: none at 5.35 Å, none at 5.89 Å, none at 6.41 Å and all at 8.60 Å, −7.3; none at 5.35 Å, all at 5.89 Å, all at 6.41 Å and all at 8.60 Å, −6.8; all at 5.35 Å, none at 5.89 Å, all at 6.41 Å and none at 8.60 Å, −3.2; all at 5.35 Å, all at 5.89 Å, none at 6.41 Å and none at 8.60 Å, −3.1; parallel, 0. With the full k-points, and relaxed only where that promised a gain, the best other state lies within 0.1 meV per Ce of it. The list leaves out further states, from +0.3 up.", "Band gap (revPBE): 0.32 eV, direct, at the zone-boundary point k = (0.5, 0, 0). Both edges belong to the majority spin. The conduction bands are as low at Γ, to within 0.01 eV. Here k is in the reciprocal axes of the conventional cell."]}, "run_times": {"this_calculation": ["The learned potential PET-MAD, first guess at the structure, which DFT may not use (40 atoms): 13 s on 4 vCPUs (Intel Xeon).", "revPBE single point, 11 runs (spin-polarised): from 2.8 min to 27 min (both of those: 40 atoms, 18 k-points, light settings) on 16 vCPUs, summing to 2.7 h.", "revPBE single point, 8 runs (spin-polarised): from 2.8 min (80 atoms, 8 k-points, light settings) to 29 min (80 atoms, 9 k-points, light settings) on 32 vCPUs (AMD EPYC), summing to 2.4 h.", "revPBE single point (40 atoms, 18 k-points, light settings): 61 s on 4 vCPUs (AMD EPYC).", "revPBE relaxation, with its SCF unconverged, 3 runs (spin-polarised): from 6.6 min (40 atoms, 24 k-points) to 17 min (40 atoms, 48 k-points) on 16 vCPUs, summing to 31 min.", "revPBE relaxation, 4 runs (spin-polarised): from 5.5 min (40 atoms, 36 k-points, 2 steps) to 58 min (40 atoms, 24 k-points, 11 steps) on 16 vCPUs (AMD EPYC), summing to 1.7 h.", "revPBE relaxation, 3 runs (spin-polarised, 2 steps): from 14 min (80 atoms, 8 k-points) to 40 min (80 atoms, 24 k-points) on 32 vCPUs (AMD EPYC), summing to 72 min.", "revPBE single point, with its SCF unconverged, 3 runs (80 atoms, spin-polarised, light settings): from 5.5 min (9 k-points) to 12 min (8 k-points) on 16 vCPUs (AMD EPYC), summing to 30 min.", "revPBE single point with band energies, 2 runs (40 atoms, 48 k-points, spin-polarised): 6.3 min (bands at 43 k-points) and 17 min (bands at 62 k-points) on 16 vCPUs.", "revPBE single point with band energies (40 atoms, 48 k-points, bands at 62 k-points, spin-polarised): 14 min on 32 vCPUs (Intel Xeon).", "revPBE single point with band energies, with its SCF unconverged (40 atoms, 48 k-points, bands at 43 k-points, spin-polarised): 12 min on 16 vCPUs (AMD EPYC).", "Together these used 218 vCPU-hours."]}}